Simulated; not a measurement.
{"formula": "SrCo3(CO3)4", "space_group": "R3", "property": "refractive index and optical absorption", "method": {"name": "r²SCAN+U by independent particles, moved to HSE06's gap, without excitons, local fields, phonons or spin–orbit coupling", "program": "dft", "known_error": "We have no test on magnets, and in our tests on 54 other crystals with direct gaps over 1.2 eV, it missed the refractive index measured below the gap by 3% on average."}, "notes": ["In a magnet one shift for all transitions is crude, and those within an ion's own shell, which colour many such crystals, are missing.", "The onsets share the error of HSE06's gap. In our tests on 44 magnetic insulators of 3d metals, HSE06 missed the measured gap, mostly an edge of absorption, by 0.7 eV on average, and was usually too wide.", "Coordinates of k are in the reciprocal axes of the conventional cell.", "The remaining notes are on the crystal's structure and ground state.", "In our tests on oxides, the gap in r²SCAN with a U missed measured ones by 0.5 eV on average, and was about as often too wide as too narrow.", "r²SCAN+U can choose the wrong magnetic order, or give one to a crystal that really has none.", "With a U, an order of the d orbitals can distort a crystal far more than it really does."], "caution": "Some of these results are doubtful; see the notes after them.", "structure": {"cell": {"a": 9.615, "c": 7.966}, "sites": [["Sr", "3a", 0, 0, 0], ["Co", "9b", 0.0016, 0.5451, 0.0021], ["C", "3a", 0, 0, 0.5004], ["C", "9b", 0.0005, 0.4533, 0.502], ["O", "9b", 0.0017, 0.589, 0.5048], ["O", "9b", 0.0098, 0.21, 0.1881], ["O", "9b", 0.1329, 0.4552, 0.4801], ["O", "9b", 0.1359, 0.1321, 0.5001]], "relaxed_in": "r²SCAN+U (U = 2.3 eV on Co)", "starting_structure": "a calculated one from the Alexandria database"}, "values": {"refractive_index_at_long_wavelengths": 1.74, "electronic_permittivity": 3.04, "refractive_index_at_589_nm": 1.76, "refractive_index_at_589_nm_by_polarisation": {"across c": 1.83, "along c": 1.63}, "birefringence_at_long_wavelengths": 0.189, "birefringence_at_589_nm": 0.201, "abbe_number": 48, "onset_of_direct_absorption_at_1_per_μm_eV": 4.75, "onset_above_band_gap_eV": 0.08, "onset_of_direct_absorption_at_10_per_μm_eV": 5.9, "direct_absorption_at_589_nm_per_μm": 0, "efficiency_of_an_ideal_solar_cell_0.5_μm_thick_by_direct_absorption_percent": 0.0}, "ground_state": {"method": "r²SCAN+U", "program": "dft", "energy_above_hull_meV_per_atom": 34, "magnetic_order": "ferrimagnetic", "kind_of_order_is_decided_in_this_method": false}, "notes_on_the_results": {"notes": ["Every transition is moved up by 1.13 eV, which makes the least direct gap 4.68 eV, as in HSE06. That is also its band gap, to within 0.02 eV.", "The transition across r²SCAN+U's least direct gap, at the zone-boundary point k = (0.5, 0.5, 0), is forbidden or nearly so: its Kane energy 2|p|²/m is under 0.01 eV. The first transition at that point whose mean Kane energy is 1 eV or more lies 2.61 eV higher.", "Some polarisation reaches 1 per μm at 4.72 eV, and at 4.81 eV all of them do, a spread of 0.10 eV. By axis, it is first reached at 4.76 eV across c and 4.73 eV along c.", "Up to 12 eV, the mean ε₂, smoothed, has peaks of 0.86 at 6.1 eV and 2.7 at 8.7 eV.", "The order of its spins splits polarisations that the given structure makes alike, so the spread of the onsets is unsure, and the birefringence may owe something to that order.", "The remaining notes are on the crystal's structure and ground state.", "The crystal's structure is within 0.1 Å of space group R32.", "The crystal's relaxation began in space group R32 with 20 atoms in the primitive cell, and didn't keep that symmetry.", "The magnetic order is undecided, since the lowest states are too close to rank with confidence.", "The gap depends on the order: in r²SCAN+U and on the same k-points, another state, with opposed spins and no net moment, has a gap that is 0.12 eV wider."]}, "run_times": {"this_property": ["HSE06 single point with band energies (20 atoms, 3×3×3 k-mesh, bands at 8 k-points, spin-polarised): 73 s on 16 vCPUs (AMD EPYC).", "r²SCAN+U single point with independent-particle optics, 2 runs (20 atoms, 6×6×6 k-mesh, spin-polarised): 4.0 min (1 k-point for the optics, 52 empty bands) and 15 min (71 empty bands) on 16 vCPUs (AMD EPYC).", "Together these used 5.4 vCPU-hours."]}}